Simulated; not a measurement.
{"formula": "Fe2Pt5", "space_group": "C2/c", "property": "magnetocrystalline anisotropy and orbital moments", "method": {"name": "r²SCAN with spin–orbit coupling, in the projected form, by second variation, summed by tetrahedra, without the spins' canting", "program": "dft", "known_error": "On 20 ferromagnetic metals in our tests, given their measured structures and orders, it had the measured easy direction for 16 and the anisotropy constant within a factor of two for 10, but another order can reverse its sign. r²SCAN has no unique form for spins that can tilt. On 60 random magnets with small cells, in the DFT code but with smearing, older PAW data and coarser k-meshes, the spin–orbit part in its multicollinear form, which we trust less, differed from the projected form's by a median of 21%, and had the other sign for 6."}, "notes": ["The anisotropy field is 2K/M, the magnetic hardness is √(K/μ₀M²), and the bound on the energy product is for a coercivity as large as that field.", "With so heavy an element, second variation can be a third off a self-consistent result.", "The anisotropy is for 0 K, and includes the dipolar energy. We haven't tested the orbital moments against measurements.", "An element's sites are numbered as they come in the structure.", "The remaining notes are on the crystal's structure and ground state.", "r²SCAN puts the magnetic metals Cr, Fe and Co too low in energy beside many of their compounds, so one that has been made can seem unstable, most of all where that element is among its competing phases.", "r²SCAN can give a metal moments that are too large, or that the real one lacks, and can choose the wrong order."], "structure": {"cell": {"a": 12.353, "b": 4.706, "c": 7.076, "beta": 93.64}, "sites": [["Fe", "8f", 0.078, 0.1802, 0.105], ["Pt", "4e", 0, 0.7011, 0.25], ["Pt", "8f", 0.1298, 0.3196, 0.4565], ["Pt", "8f", 0.2143, 0.1708, 0.8199]], "relaxed_in": "r²SCAN", "starting_structure": "a calculated one from the Alexandria database"}, "values": {"anisotropy_constant_MJ_per_m3": 4.12, "anisotropy_energy_meV_per_magnetic_atom": 1.3, "easy_axis": "[0.09 0 1]", "hard_axis": "[1 0 −0.16]", "direction_is_clear_of_the_k_point_error": true, "anisotropy_field_T": 11, "magnetic_hardness_parameter": 2.35, "bound_on_the_energy_product_kJ_per_m3": 187, "spin_magnetisation_T": 0.97, "orbital_moments_μB": {"spins along [0.09 0 1]": {"Fe": 0.07, "Pt1": 0.087, "Pt2": 0.086, "Pt3": 0.066}, "spins along b": {"Fe": 0.081, "Pt1": 0.072, "Pt2": 0.097, "Pt3": 0.068}}}, "ground_state": {"method": "r²SCAN", "program": "dft", "energy_above_hull_meV_per_atom": 64, "magnetic_order": "ferromagnetic"}, "notes_on_the_results": {"notes": ["Spin–orbit coupling is added to the collinear state by second variation. In r²SCAN the spin moments within atomic spheres are Fe 3.45, Pt1 0.42, Pt2 0.42, Pt3 0.33 μB. The magnetic atoms are taken to be those of Fe.", "The easiest direction is [0.09 0 1]. Spins along b cost 1.32 meV per magnetic atom more, and along [1 0 −0.16], the hardest, 3.54. The barrier between the first two is K = 4.12 MJ/m³, to within about 0.17 from the k-points and how they are summed.", "In meV per magnetic atom, the energy along b less that along [0.09 0 1] is made of +1.20 from spin–orbit coupling in second variation with smearing, +0.11 from removing the smearing and +0.01 from the dipolar fields between the atoms (without a sample's shape). Half the change in each element's spin–orbit energy is Fe −0.17, Pt +1.19. That splits what two elements cause together equally between them, and would add up to the first part if second order were exact.", "Orbital moments are means over a site's atoms, projected on orthogonalised (Löwdin) atomic orbitals, in second variation, and positive where parallel to the atom's spin.", "The dipolar part is summed over the spin density of the run without spin–orbit coupling. It leaves out each atom's field on itself, taking an atom to be all the points that lie nearest to it.", "In its projected form, r²SCAN sees the spin density only along the direction that is being tested, so a tilt of the spins away from that direction has no exchange field. Symmetry lets the spins cant when they lie along some of these directions. The projected form leaves out the energy of that canting, which can exceed the whole anisotropy, and reverse its sign.", "The finest k-mesh has 6,075 points. The directions' energies are summed on it by tetrahedra, which have no smearing but converge more slowly with the k-mesh. The density, the spin and orbital moments and the elements' shares have a Gaussian smearing of 0.1 eV. The PAW data and the cutoff, of 627 eV, are the defaults of the DFT code."]}, "run_times": {"this_property": ["r²SCAN single point (14 atoms, 225 k-points, spin-polarised): 50 s on 8 vCPUs (Intel Xeon).", "NumPy and SciPy, dipolar sum over the spin density: 6 s on 8 vCPUs (Intel Xeon).", "r²SCAN single point with force-theorem magnetic anisotropy, continued from the converged state, 2 runs (14 atoms, 225 k-points, spin-polarised): 12 min (1,800-point k-mesh for the non-self-consistent bands) and 31 min (6,075-point k-mesh for the non-self-consistent bands) on 8 vCPUs (Intel Xeon).", "Together these used 5.8 vCPU-hours."]}}